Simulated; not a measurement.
{"formula": "SrGe4O9", "space_group": "P321", "property": "infrared spectrum", "method": {"name": "r²SCAN, from the harmonic vibrations at Γ and the Born charges", "program": "dft", "known_error": "In our tests of r²SCAN on 200 measured infrared and Raman lines of 41 crystals, half of the frequencies were within 1.6% and nine in ten within 7%, soft ones worst, but no intensity was compared with a measurement."}, "notes": ["By symmetry, the optical modes are 19A1, seen in Raman spectra alone; 22A2, seen in infrared spectra alone; and 41E, seen in both Raman and infrared spectra.", "The lines are at their harmonic, transverse frequencies. Stability away from Γ wasn't calculated. Only some are described one by one, mostly the strongest. Intensities are areas, averaged over directions and for a mole of the formula as it's written. A relative one has the largest as 100. Brackets give the direction of the field that is absorbed. Only the main shares of the kinetic energy are given. A line with no motion named may still stretch bonds.", "The remaining notes are on the crystal's structure and ground state.", "The gap in r²SCAN is typically 20 to 30% too narrow, by our tests."], "caution": "Some of these results are doubtful; see the notes after them.", "structure": {"cell": {"a": 11.377, "c": 4.77}, "sites": [["Sr", "3e", 0.3273, 0, 0], ["Ge", "1a", 0, 0, 0], ["Ge", "2d", "1/3", "2/3", 0.1075], ["Ge", "3f", 0.8204, 0, 0.5], ["Ge", "6g", 0.1499, 0.6591, 0.6007], ["O", "3f", 0.5112, 0, 0.5], ["O", "6g", 0.0608, 0.1545, 0.237], ["O", "6g", 0.1102, 0.7851, 0.7056], ["O", "6g", 0.1799, 0.5776, 0.8785], ["O", "6g", 0.2498, 0.5105, 0.3285]], "relaxed_in": "r²SCAN", "starting_structure": "a measured one from the Crystallography Open Database"}, "values": {"infrared_active_lines": 63, "strongest_line_cm-1": 573, "its_intensity_km_per_mol": 1350, "total_intensity_km_per_mol": 8641, "highest_polar_longitudinal_frequency_cm-1": 920, "lines": [{"frequency_cm-1": 40, "symmetry": "A2 (∥ c)", "relative_intensity": 3, "raman_active": false, "kinetic_energy": "Sr 68%, Ge 20%"}, {"frequency_cm-1": 293, "symmetry": "A2 (∥ c)", "relative_intensity": 37, "raman_active": false, "kinetic_energy": "O 70%, Ge 29%"}, {"frequency_cm-1": 348, "symmetry": "E (⊥ c)", "relative_intensity": 24, "raman_active": true, "kinetic_energy": "O 61%, Ge 39%"}, {"frequency_cm-1": 573, "symmetry": "E (⊥ c)", "relative_intensity": 100, "raman_active": true, "kinetic_energy": "O 69%, Ge 31%", "motion": "stretches Ge–O"}, {"frequency_cm-1": 695, "symmetry": "E (⊥ c)", "relative_intensity": 35, "raman_active": true, "kinetic_energy": "O 87%", "motion": "stretches Ge–O"}, {"frequency_cm-1": 709, "symmetry": "A2 (∥ c)", "relative_intensity": 41, "raman_active": false, "kinetic_energy": "O 81%, Ge 19%", "motion": "stretches Ge–O"}, {"frequency_cm-1": 726, "symmetry": "E (⊥ c)", "relative_intensity": 87, "raman_active": true, "kinetic_energy": "O 89%", "motion": "stretches Ge–O"}, {"frequency_cm-1": 743, "symmetry": "A2 (∥ c)", "relative_intensity": 52, "raman_active": false, "kinetic_energy": "O 86%", "motion": "stretches Ge–O"}, {"frequency_cm-1": 804, "symmetry": "A2 (∥ c)", "relative_intensity": 26, "raman_active": false, "kinetic_energy": "O 90%", "motion": "stretches Ge–O"}, {"frequency_cm-1": 920, "symmetry": "A2 (∥ c)", "relative_intensity": 0, "raman_active": false, "kinetic_energy": "O 93%", "motion": "stretches Ge–O"}], "all_absorbing_lines_cm-1": [40, 48, 72, 88, 92, 105, 106, 120, 124, 132, 137, 150, 157, 165, 166, 176, 189, 196, 202, 214, 216, 223, 247, 254, 261, 293, 301, 311, 320, 340, 347, 348, 354, 357, 373, 380, 445, 486, 489, 506, 523, 535, 540, 544, 556, 561, 573, 576, 631, 695, 709, 726, 743, 772, 783, 804, 804, 816, 834, 843, 855, 906, 920], "their_relative_intensities": [3, 1, 0, 0, 0, 3, 4, 4, 0, 3, 1, 3, 7, 1, 0, 15, 0, 7, 1, 1, 17, 20, 3, 0, 12, 37, 0, 2, 2, 6, 9, 24, 0, 8, 0, 0, 4, 1, 2, 15, 5, 0, 2, 10, 6, 5, 100, 0, 19, 35, 41, 87, 52, 0, 4, 6, 26, 8, 1, 7, 0, 11, 0]}, "ground_state": {"method": "r²SCAN", "program": "dft", "energy_above_hull_meV_per_atom": 0, "magnetic_order": "none"}, "notes_on_the_results": {"notes": ["The second strongest line, at 726 cm⁻¹, is 87% as strong as the strongest, so a small error could make them change places.", "The Born charges, as means over directions and each element's atoms, are 2.66 for Sr, 3.54 for Ge and −1.87 for O."]}, "run_times": {"this_property": ["r²SCAN DFPT Γ-point phonons, permittivity and Born charges with their ground state (42 atoms, 20 k-points, 96-point k-mesh for the field's response in a reduced basis): 26 min on 16 vCPUs (AMD EPYC)."]}}